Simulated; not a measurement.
{"formula": "CaNiCu", "space_group": "Cm", "property": "electric field gradients and quadrupole couplings", "method": {"name": "r²SCAN", "program": "our DFT code", "known_error": "In our tests on 74 crystals, 83 quadrupole couplings of various elements lay typically 10% from the measured ones, and within 25% four times in five, though small ones can be far off."}, "notes": ["The gradients are for atoms at rest. Vzz is the tensor's principal value of largest size. A coupling is the size of eQVzz/h, for the isotope's tabulated quadrupole moment Q (Stone, IAEA, INDC(NDS)-0833, 2021). A site's number counts its element's sites in the structure's order."], "caution": "Some of these results are doubtful; see the notes after them.", "structure": {"cell": {"a": 9.918, "b": 4.052, "c": 5.079, "beta": 92.37}, "sites": [["Ca", "2a", 0, 0, 0], ["Ca", "2a", 0.4223, 0, 0.4999], ["Ni", "2a", 0.1519, 0, 0.5157], ["Ni", "2a", 0.7079, 0, 0.7452], ["Cu", "2a", 0.2703, 0, 0.9886], ["Cu", "2a", 0.7077, 0, 0.2507]], "relaxed_in": "r²SCAN", "starting_structure": "a calculated one from the Alexandria database"}, "values": {"sites": {"Ca1": {"Vzz_1e21_V_per_m2": -3.19, "asymmetry": 0.07, "isotope": "43Ca", "quadrupole_coupling_size_MHz": 3.15, "highest_NQR_line_MHz": 0.674}, "Ca2": {"Vzz_1e21_V_per_m2": -3.93, "asymmetry": 0.18, "isotope": "43Ca", "quadrupole_coupling_size_MHz": 3.88, "highest_NQR_line_MHz": 0.829}, "Ni1": {"Vzz_1e21_V_per_m2": 3.29, "asymmetry": 0.34, "isotope": "61Ni", "quadrupole_coupling_size_MHz": 12.9, "highest_NQR_line_MHz": 6.57}, "Ni2": {"Vzz_1e21_V_per_m2": 1.43, "asymmetry": 0.74, "isotope": "61Ni", "quadrupole_coupling_size_MHz": 5.58, "highest_NQR_line_MHz": 3.04}, "Cu1": {"Vzz_1e21_V_per_m2": 6.31, "asymmetry": 0.4, "Vzz_axis": "along a (towards a neighbouring Ca)", "isotope": "63Cu", "quadrupole_coupling_size_MHz": 33.5, "highest_NQR_line_MHz": 17.2}, "Cu2": {"Vzz_1e21_V_per_m2": 4.98, "asymmetry": 0.62, "Vzz_axis": "at 77° to its shortest bond (to Ni)", "isotope": "63Cu", "quadrupole_coupling_size_MHz": 26.5, "highest_NQR_line_MHz": 14.1}}}, "ground_state": {"method": "r²SCAN", "program": "our DFT code", "energy_above_hull_meV_per_atom": 38, "magnetic_order": "none"}, "notes_on_the_results": {"notes": ["By Löwdin's projections, Cu1's d orbitals hold 9.75 electrons, and dxy + dx²−y² − (dxz + dyz)/2 − dz² is −0.01, with z along the axis of Vzz; Cu2's d orbitals hold 9.75 electrons, and dxy + dx²−y² − (dxz + dyz)/2 − dz² is −0.03, with z along the axis of Vzz. These counts move charge from anions to cations, so they compare only between sites with like neighbours, and to about 0.03 electron. A positive imbalance makes Vzz more positive, but uneven p orbitals, which aren't counted, often outweigh it.", "The gradient at Ni1 and Ni2 is less sure than the known error says. In our repeats of gradients over 0.3 × 10²¹ V/m² that passed our other checks, our DFT code's and VASP's sizes differed by over a quarter at 17 of 48 sites of Ni and 12 of 44 of Ir, against 4% of all others.", "At Ca1, Ca2, Ni1 and Ni2, a coarser mesh of k-points may change the gradient by up to a quarter, or by 0.04 × 10²¹ V/m² where it is small.", "The remaining notes are on the crystal's structure and ground state.", "Another structure of this formula, one from OQMD in space group Imma, lies 31 meV per atom below the crystal."]}, "run_times": {"this_property": ["Our DFT code, r²SCAN single point with electric field gradients, 2 runs (6 atoms): 48 s (1,920 k-points) and 68 s (3,888 k-points) on 16 vCPUs (Intel Xeon).", "Our DFT code, r²SCAN single point (6 atoms, 900 k-points): 2.0 min on 4 vCPUs (Intel Xeon).", "Together these used 39 vCPU-minutes."]}}